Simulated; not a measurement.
{"title": "On SnF₄(001), one Sn atom takes 4 tfac in exchange for the surface's halide", "sort": "ligand exchange", "process": "A model of a step in thermal atomic layer etching. Materials and reagents are varied systematically, so this pair needn't be a known or workable etch.", "surface": "SnF₄(001). The reacting atom is one of the top Sn atoms, chosen for its low coordination. It starts with 6 F as neighbours, of which 2 F are terminal.", "notation": "Each energy is that of its equation's right side less the left, so it's negative where energy is released. What isn't in square brackets is a gas. tfac is trifluoroacetylacetonate.", "series": [{"series": "On fluorides and fluorinated surfaces, a metal atom takes 4 tfac in exchange for the surface's halide", "what_changes": "the surface", "here": "SnF₄(001)"}, {"series": "On SnF₄(001), one Sn atom takes 4 of an anionic ligand in exchange for the surface's halide", "what_changes": "the ligand", "here": "tfac"}, {"series": "On SnF₄(001), one Sn atom takes one tfac after another", "what_changes": "their number", "here": 4}, {"series": "On fluorides and fluorinated surfaces, a metal atom takes as many tfac as its valence", "what_changes": "the surface", "here": "SnF₄(001)"}], "method": {"slab": "The slab was cut from the crystal, at r²SCAN+rVV10's lattice, as a stoichiometric and nonpolar one whose ending the learned potential PET-MAD chose. Both its sides were relaxed in r²SCAN+rVV10 before its lowest atoms were held. For this record DFT relaxed all but the 40 held atoms of the slab's 150 (Sn₃₀F₁₂₀), in a periodic cell of 12.84 by 12.84 Å at 90° (1.65 nm²) that is 30 Å high.", "dft": "Plane-wave PAW DFT in our DFT code, with a cutoff of 570 eV (around which the plane waves fade out), the Γ point alone, Gaussian smearing of 0.02 eV and a dipole correction. Each gas is one molecule in a box, at the same cutoff. Structures were converged on r²SCAN+rVV10's own forces, to 0.03 eV/Å unless a doubt says otherwise, by our optimiser, in which a learned potential only chooses the next point. Each energy is then a single point with a search for lower electronic states, magnetic ones included. The values in HSE06-D3(BJ), rev-vdW-DF2, RPBE and ωB97M-V are such single points on r²SCAN+rVV10's structures, and not those methods' own minima or saddles. RPBE has no dispersion term, so can put a state that dispersion binds, as it does a large adsorbed molecule, far too high.", "search": "Each changed surface was searched with the potential PET-MAD-S 1.6, learned from r²SCAN without spin, with D3(BJ) added, in 432 to 768 relaxations from random starts, short hot dynamics, ligands placed anew and hops of anions. Only forms in which every ligand is whole and bonded to the reacting atom, and no other metal atom has moved by over 1.6 Å, were counted. Those counts include a deeper search, from new starts and with more moves of anions, for the surface with 3 tfac on its Sn atom and 3 F fewer, the surface with 4 tfac on its Sn atom and 4 F fewer and the surface without its Sn atom and 4 F. The vacancy was also searched without the limit on moves, which gained 0.1 eV at most. Molecules' shapes and spins were searched with the learned potential OrbMol-v2. DFT relaxed the lowest one or few of each, and its own lowest is given. A lower form may exist.", "crystal": "The bulk crystal is SnF₄ in the space group I4/mmm, relaxed in r²SCAN+rVV10, with a 6×6×7 mesh of k-points."}, "known_errors": ["This sort missed our check against the temperatures at which chlorosilanes and TiCl₄ begin to etch fluoride powders, which tests only an order. Over 17 cases, the energy of an atom's whole removal from one flat face in r²SCAN+rVV10 put 28 of 38 like pairs (74%) in the measured order, where the mark was 75% and chance gives 50%. Those cases rest on seven slabs, and no other ligand or sort of surface was tested.", "A search with twice the effort and another seed led DFT to a form of one of the changed surfaces over 0.1 eV lower in 11 of 46 repeated cases (by up to 1.33 eV). Those repeats were made without any deeper search. On halides, slabs with 1.5 to 2.1 times the atoms changed 12 cases' energies by 0.076 eV on average (2.1% of their mean size), and by at most 0.22. VASP, on the same structures and where it found the same total moments, changed 26 cases' energies by 0.035 eV on average (1.3% of their mean size), and by at most 0.18. A finer k-mesh changed 24 cases' energies by 0.007 eV on average (0.2% of their mean size), and by at most 0.08.", "With two or more ligands on the atom, one search alone can miss a far lower form. ", "Molecules and crystals passed our check of the changes between like cases, against measured or tabulated enthalpies, which include the vibrations that these energies lack. r²SCAN+rVV10's mean errors, with their shares of the enthalpies' mean size, were 0.17 eV (5%) for 19 sublimations of halides, 0.10 eV (9%) for 13 gaseous dimers and adducts, 0.31 eV (33%) for 9 gas reactions that each exchange two to four F for Cl (half of it from InF₃ alone) and 0.33 eV (35%) for 4 reactions that form gaseous acetylacetonates. In the first two groups its values mostly lie above the enthalpies. On r²SCAN+rVV10's structures the four shares were 4, 8, 50 and 52% in HSE06-D3(BJ); 11, 10, 39 and 46% in rev-vdW-DF2; 43, 42, 41 and 53% in RPBE; 4, 5, 35 and 24% in ωB97M-V.", "Energies are electronic ones, extrapolated to no smearing, with no zero-point, thermal or entropy terms and no spin–orbit coupling. They hold for this slab and coverage, and the slab's size wasn't varied for this case.", "These are differences between minima. No barrier was calculated, nor any decomposition of the ligands, and each gas is the one written molecule, though some would condense or form larger ones."], "doubts": ["Some of these results are doubtful; see the notes after them."], "values": [{"quantity": "energy to take up the last ligand from its acid", "definition": "[the surface with 3 tfac on its Sn atom and 3 F fewer] + Htfac → [the surface with 4 tfac on its Sn atom and 4 F fewer] + HF", "eV": {"r²SCAN+rVV10": 0.15, "HSE06-D3(BJ)": -0.07, "rev-vdW-DF2": 0.11, "RPBE": 0.31, "ωB97M-V": 0.02}, "agreement": "The 4 methods with dispersion disagree on the sign, and span 0.22 eV, or 147% of r²SCAN+rVV10's value. RPBE, without dispersion, has the same sign as r²SCAN+rVV10."}, {"quantity": "energy for the atom to leave with its ligands", "definition": "[the surface with 4 tfac on its Sn atom and 4 F fewer] → [the surface without its Sn atom and 4 F] + Sn(tfac)₄", "eV": {"r²SCAN+rVV10": 3.79, "HSE06-D3(BJ)": 3.54, "rev-vdW-DF2": 2.91, "RPBE": 0.2, "ωB97M-V": 3.78}, "agreement": "The 4 methods with dispersion agree on the sign, and span 0.88 eV, or 23% of r²SCAN+rVV10's value. RPBE, without dispersion, has the same sign as r²SCAN+rVV10."}, {"quantity": "energy for the atom to leave as its plain halide", "definition": "[the starting surface] → [the surface without its Sn atom and 4 F] + SnF₄", "eV": {"r²SCAN+rVV10": 4.56, "HSE06-D3(BJ)": 4.04, "rev-vdW-DF2": 3.28, "RPBE": 1.47, "ωB97M-V": 4.3}, "agreement": "The 4 methods with dispersion agree on the sign, and span 1.28 eV, or 28% of r²SCAN+rVV10's value. RPBE, without dispersion, has the same sign as r²SCAN+rVV10."}, {"quantity": "energy of the whole removal from this site", "definition": "[the starting surface] + 4 Htfac → [the surface without its Sn atom and 4 F] + Sn(tfac)₄ + 4 HF", "eV": {"r²SCAN+rVV10": 4.42, "HSE06-D3(BJ)": 4.19, "rev-vdW-DF2": 3.52, "RPBE": 3.27, "ωB97M-V": 4.0}, "agreement": "The 4 methods with dispersion agree on the sign, and span 0.90 eV, or 20% of r²SCAN+rVV10's value. RPBE, without dispersion, has the same sign as r²SCAN+rVV10."}, {"quantity": "energy of the whole removal from the bulk crystal", "definition": "[one Sn atom's share of the bulk crystal] + 4 Htfac → Sn(tfac)₄ + 4 HF", "eV": {"r²SCAN+rVV10": 1.99, "HSE06-D3(BJ)": 1.89, "rev-vdW-DF2": 1.71, "RPBE": 2.1, "ωB97M-V": 1.67}, "agreement": "The 4 methods with dispersion agree on the sign, and span 0.32 eV, or 16% of r²SCAN+rVV10's value. RPBE, without dispersion, has the same sign as r²SCAN+rVV10."}], "notes": ["In the search for the surface with 3 tfac on its Sn atom and 3 F fewer, the learned potential met a form 0.82 eV below its own lowest, in which a ligand was no longer bonded to the reacting atom, and which DFT didn't calculate. That form was passed over, so the state may be metastable.", "With 3 tfac, the Sn atom has moved 2.4 Å from its site, and is already partly removed.", "In the search for the surface with 4 tfac on its Sn atom and 4 F fewer, the learned potential met a form 0.21 eV below its own lowest, in which a ligand was no longer bonded to the reacting atom, and which DFT didn't calculate. That form was passed over, so the state may be metastable.", "With 4 tfac, the Sn atom has moved 5.5 Å from its site, and is already partly removed."], "states": {"about": "All of these are r²SCAN+rVV10's, unless a key names another method. An atom's number is its place in the cell, and a bonded neighbour is any atom within about 1.3 times the sum of the covalent radii. A slab's gap and edges are those of the whole thin slab at its k-points, surface states and underside included, so they aren't the material's own. Where a molecule has no bound empty level, its LUMO is a state of its box. The dipole is the whole cell's, and is positive where its positive end is on top. Numbers differ from state to state. Positions are those of the reacting atom, its ligands and their bonded neighbours, or of the atoms around a vacancy, with the vacuum along +z.", "each": [{"state": "the starting surface", "formula": "Sn₃₀F₁₂₀", "bonded_neighbours_Å": {"Sn13": "F79 1.87, F80 1.89, F78 2.03, F83 2.03, F117 2.03, F92 2.03"}, "bonds_that_tie_it_to_the_surface_Å": {"Sn13": [2.03, 2.03, 2.03, 2.03]}, "bader_charges_e": {"Sn13": 2.87}, "gap_eV": {"r²SCAN+rVV10": 4.47, "HSE06-D3(BJ)": 5.94}, "band_edges_from_the_vacuum_eV": {"r²SCAN+rVV10": {"highest_filled": -11.32, "lowest_empty": -6.85}, "HSE06-D3(BJ)": {"highest_filled": -12.55, "lowest_empty": -6.61}}, "dipole_e_Å": 0.0, "positions_Å": "Sn13 6.42 0.00 15.54; F78 7.06 1.93 15.56; F79 6.42 0.00 17.41; F80 6.42 0.00 13.65; F83 8.35 -0.64 15.56; F92 5.78 -1.93 15.56; F117 4.49 0.64 15.56"}, {"state": "the surface with 3 tfac on its Sn atom and 3 F fewer", "formula": "Sn₃₀C₁₅H₁₂O₆F₁₂₆", "other_starts_relaxed_by_dft_lie_higher_by_eV": [0.01, 0.02, 0.04], "bonded_neighbours_Å": {"Sn13": "O171 2.03, O185 2.04, O157 2.10, O176 2.11, O148 2.17, F89 2.15, F80 2.25"}, "bonds_that_tie_it_to_the_surface_Å": {"Sn13": [2.15, 2.25]}, "ligands'_bonds_to_metal_atoms_Å": ["tfac: O148–Sn13 2.17, O157–Sn13 2.10", "tfac: O162–Sn4 2.02, O171–Sn13 2.03", "tfac: O176–Sn13 2.11, O185–Sn13 2.04"], "rise_from_its_starting_place_Å": 2.18, "bader_charges_e": {"Sn13": 2.7, "O148": -1.23, "O157": -1.21, "O162": -1.22, "O171": -1.25, "O176": -1.2, "O185": -1.18, "sum over the ligands": -1.69}, "gap_eV": {"r²SCAN+rVV10": 2.16, "HSE06-D3(BJ)": 2.95}, "dipole_e_Å": 1.77}, {"state": "the surface with 4 tfac on its Sn atom and 4 F fewer", "formula": "Sn₃₀C₂₀H₁₆O₈F₁₂₈", "other_starts_relaxed_by_dft_lie_higher_by_eV": [0.9, 0.9, 0.91, 0.91, 1.04, 1.19], "bonded_neighbours_Å": {"Sn13": "O156 2.03, O184 2.03, O147 2.04, O161 2.05, O175 2.05, O189 2.07"}, "bonds_that_tie_it_to_the_surface_Å": {"Sn13": "none"}, "ligands'_bonds_to_metal_atoms_Å": ["tfac: O147–Sn13 2.04, O156–Sn13 2.03", "tfac: O161–Sn13 2.05, O170–Sn4 2.05", "tfac: O175–Sn13 2.05, O184–Sn13 2.03", "tfac: O189–Sn13 2.07, O198–Sn16 2.10"], "rise_from_its_starting_place_Å": 4.51, "bader_charges_e": {"Sn13": 2.69, "O147": -1.21, "O156": -1.21, "O161": -1.23, "O170": -1.22, "O175": -1.2, "O184": -1.2, "O189": -1.25, "O198": -1.2, "sum over the ligands": -2.26}, "gap_eV": {"r²SCAN+rVV10": 2.55, "HSE06-D3(BJ)": 3.31}, "band_edges_from_the_vacuum_eV": {"r²SCAN+rVV10": {"highest_filled": -7.65, "lowest_empty": -5.1}, "HSE06-D3(BJ)": {"highest_filled": -8.19, "lowest_empty": -4.88}}, "dipole_e_Å": 1.61, "positions_Å": "Sn4 10.21 -1.32 15.56; Sn13 7.70 -2.83 20.05; Sn16 5.15 -3.81 15.66; O147 8.46 -1.25 21.08; C148 8.46 -0.04 20.62; C149 9.21 0.91 21.56; F150 10.51 0.57 21.58; F151 9.12 2.19 21.17; F152 8.73 0.82 22.80; C153 7.89 0.44 19.47; C154 7.20 -0.36 18.53; C155 6.24 0.26 17.61; O156 7.33 -1.64 18.45; H157 7.89 1.51 19.30; H158 5.26 -0.16 17.82; H159 6.46 -0.02 16.58; H160 6.22 1.34 17.70; O161 9.62 -3.30 19.50; C162 10.76 -3.01 20.01; C163 11.13 -3.77 21.30; F164 10.68 -3.11 22.37; F165 10.59 -4.99 21.29; F166 12.46 -3.92 21.43; C167 11.67 -2.10 19.54; C168 11.54 -1.32 18.37; C169 12.51 -0.24 18.13; O170 10.55 -1.53 17.58; H171 12.58 -1.96 20.11; H172 12.04 0.71 18.41; H173 13.42 -0.37 18.71; H174 12.77 -0.14 17.08; O175 7.83 -3.83 21.84; C176 7.64 -5.09 21.97; C177 7.86 -5.55 23.42; F178 7.80 -6.88 23.54; F179 9.06 -5.15 23.85; F180 6.93 -5.01 24.20; C181 7.27 -6.01 21.02; C182 7.01 -5.71 19.66; C183 6.60 -6.80 18.75; O184 7.10 -4.55 19.14; H185 7.16 -7.04 21.32; H186 7.49 -7.37 18.46; H187 6.16 -6.39 17.84; H188 5.91 -7.50 19.22; O189 5.71 -2.41 20.39; C190 4.62 -3.02 20.66; C191 4.16 -2.75 22.10; F192 4.06 -1.43 22.31; F193 2.98 -3.31 22.40; F194 5.07 -3.24 22.96; C195 3.82 -3.82 19.87; C196 3.88 -4.17 18.49; C197 2.78 -5.04 18.03; O198 4.83 -3.78 17.73; H199 2.94 -4.20 20.37; H200 1.83 -4.74 18.48; H201 2.99 -6.07 18.37; H202 2.68 -5.06 16.96"}, {"state": "Htfac", "formula": "C₅H₅O₂F₃", "bonded_neighbours_Å": {"H1": "O11 1.02"}, "bader_charges_e": {"H1": 0.65, "O11": -1.19}}, {"state": "HF", "formula": "HF", "bonded_neighbours_Å": {"H1": "F2 0.92"}, "bader_charges_e": {"H1": 0.72, "F2": -0.72}}, {"state": "the surface without its Sn atom and 4 F", "formula": "Sn₂₉F₁₁₆", "other_starts_relaxed_by_dft_lie_higher_by_eV": [0.0, 0.07, 0.16], "bonded_neighbours_Å": {"F82": "Sn4 1.90", "F78": "Sn21 1.90", "F77": "Sn10 1.86", "F79": "Sn20 1.90", "Sn21": "F113 1.88, F78 1.90, F114 1.92, F123 2.08, F112 2.10, F143 2.13", "Sn15": "F92 1.86, F93 1.88, F102 2.00, F124 2.01, F91 2.04", "Sn10": "F77 1.86, F70 1.88, F67 2.00, F68 2.01, F69 2.04", "Sn20": "F105 1.89, F79 1.90, F111 2.02, F75 2.03, F99 2.04, F110 2.04"}, "gap_eV": {"r²SCAN+rVV10": 3.42, "HSE06-D3(BJ)": 4.88}, "dipole_e_Å": 0.05, "positions_Å": "Sn10 7.72 16.62 15.20; Sn15 5.11 9.08 15.18; Sn20 5.14 15.41 11.73; Sn21 2.71 14.12 15.61; F77 7.22 15.30 16.40; F78 4.50 13.52 15.63; F79 5.30 15.49 13.62; F82 8.34 12.18 15.63"}, {"state": "Sn(tfac)₄", "formula": "SnC₂₀H₁₆O₈F₁₂", "other_starts_relaxed_by_dft_lie_higher_by_eV": [0.06], "bonded_neighbours_Å": {"Sn1": "8 O at 2.13 to 2.21"}, "bader_charges_e": {"Sn1": 2.69, "O2": -1.2, "O11": -1.22, "O16": -1.2, "O25": -1.21, "O30": -1.2, "O39": -1.21, "O44": -1.2, "O53": -1.22}, "homo_lumo_gap_eV": {"r²SCAN+rVV10": 3.39, "HSE06-D3(BJ)": 4.22}, "positions_Å": "Sn1 11.06 10.79 10.94; O2 8.88 11.10 10.93; C3 8.23 12.18 10.81; C4 6.75 12.01 11.19; F5 6.19 11.03 10.47; F6 6.03 13.13 10.99; F7 6.65 11.68 12.49; C8 8.69 13.42 10.41; C9 10.03 13.63 10.05; C10 10.48 14.99 9.62; O11 10.93 12.74 10.06; H12 8.00 14.24 10.37; H13 11.14 15.40 10.39; H14 9.65 15.67 9.46; H15 11.07 14.90 8.70; O16 12.15 10.79 9.02; C17 13.36 11.10 8.84; C18 13.79 10.88 7.38; F19 15.07 11.19 7.15; F20 13.04 11.63 6.56; F21 13.61 9.59 7.04; C22 14.29 11.58 9.75; C23 14.00 11.81 11.10; C24 15.10 12.26 12.01; O25 12.87 11.65 11.66; H26 15.29 11.77 9.40; H27 15.97 12.62 11.47; H28 15.40 11.41 12.64; H29 14.72 13.04 12.68; O30 12.55 9.18 11.15; C31 12.59 8.09 10.51; C32 13.83 7.26 10.86; F33 13.91 6.11 10.18; F34 14.94 7.97 10.58; F35 13.85 6.97 12.16; C36 11.69 7.60 9.58; C37 10.52 8.27 9.19; C38 9.65 7.68 8.12; O39 10.12 9.38 9.64; H40 11.91 6.65 9.12; H41 9.81 8.24 7.20; H42 9.89 6.63 7.93; H43 8.61 7.79 8.40; O44 10.66 12.10 12.67; C45 9.95 11.87 13.69; C46 9.64 13.15 14.49; F47 10.78 13.78 14.82; F48 8.96 12.91 15.61; F49 8.91 13.99 13.74; C50 9.43 10.67 14.12; C51 9.67 9.47 13.44; C52 9.10 8.18 13.96; O53 10.35 9.36 12.37; H54 8.83 10.65 15.02; H55 9.88 7.42 13.97; H56 8.33 7.84 13.26; H57 8.66 8.29 14.95"}, {"state": "SnF₄", "formula": "SnF₄", "bonded_neighbours_Å": {"Sn1": "F5 1.88, F4 1.88, F2 1.88, F3 1.88"}, "bader_charges_e": {"Sn1": 2.72, "F5": -0.68}}]}, "notes_on_the_results": {"doubts": ["In the surface with 3 tfac on its Sn atom and 3 F fewer the ligands come within 2.6 Å of their periodic images, so its energy is that of a crowded layer.", "In the surface with 4 tfac on its Sn atom and 4 F fewer no anion ties that atom to the surface, and SnC₂₀H₁₆O₈F₁₂ is held as a cation, with a Bader charge of +0.4. So that state is an ion pair, and not an adsorbed neutral molecule."]}, "run_times": ["r²SCAN+rVV10 relaxation in our DFT code, with the learned potential PET-MAD choosing the steps, 21 runs (145 to 202 atoms): 55 to 619 s each on 16 vCPUs (AMD EPYC, AMD EPYC 9755, Intel Xeon, Intel Xeon 6975P-C).", "r²SCAN+rVV10 single point in our DFT code, with a search for lower electronic states, 21 runs (145 to 202 atoms): 74 to 293 s each on 16 vCPUs (AMD EPYC, AMD EPYC 9755, Intel Xeon, Intel Xeon 6975P-C).", "search for low forms with the learned potential PET-MAD and D3(BJ), 11 runs (145 to 202 atoms): 1,946 to 11,676 s each on 16 vCPUs (AMD EPYC, Intel Xeon).", "search for low forms with the learned potential PET-MAD and D3(BJ) (150 atoms): 3,029 s on 32 vCPUs (AMD EPYC).", "rev-vdW-DF2 single point in our DFT code, with a search for lower electronic states, 5 runs (145 to 202 atoms): 54 to 163 s each on 16 vCPUs (AMD EPYC, Intel Xeon 6975P-C).", "RPBE single point in our DFT code, with a search for lower electronic states, 5 runs (145 to 202 atoms): 41 to 142 s each on 16 vCPUs (AMD EPYC, AMD EPYC 9755).", "HSE06-D3(BJ) single point in our DFT code, with a search for lower electronic states, 2 runs (145 to 150 atoms): 19 to 20 s each on one H200.", "ωB97M-V single point in our DFT code, with a search for lower electronic states, 2 runs (145 to 150 atoms): 34 to 40 s each on one H200.", "HSE06-D3(BJ) single point in our DFT code, with a search for lower electronic states, 2 runs (189 to 202 atoms): 24 to 33 s each on one H100.", "ωB97M-V single point in our DFT code, with a search for lower electronic states, 2 runs (189 to 202 atoms): 57 to 67 s each on one H100.", "search for a molecule's low forms with the learned potential OrbMol-v2, 4 runs (2 to 57 atoms): 13 to 826 s each on 8 vCPUs (AMD EPYC).", "r²SCAN+rVV10 relaxation of a molecule in our DFT code, with the learned potential OrbMol-v2 choosing the steps, 5 runs (2 to 57 atoms): 12 to 235 s each on 16 vCPUs (AMD EPYC).", "r²SCAN+rVV10 single point of a molecule in our DFT code, with a search for lower electronic states, 3 runs (15 to 57 atoms): 43 to 224 s each on 16 vCPUs (AMD EPYC, Intel Xeon).", "rev-vdW-DF2 single point of a molecule in our DFT code, with a search for lower electronic states, 2 runs (15 to 57 atoms): 20 to 71 s each on 16 vCPUs (AMD EPYC).", "RPBE single point of a molecule in our DFT code, with a search for lower electronic states, 2 runs (15 to 57 atoms): 10 to 68 s each on 16 vCPUs (AMD EPYC, Intel Xeon).", "HSE06-D3(BJ) single point of a molecule in our DFT code, with a search for lower electronic states, 2 runs (5 to 15 atoms): 10 to 19 s each on one H200.", "ωB97M-V single point of a molecule in our DFT code, with a search for lower electronic states, 2 runs (5 to 15 atoms): 13 to 22 s each on one H200.", "r²SCAN+rVV10 single point of a molecule in our DFT code, with a search for lower electronic states, 2 runs (2 to 5 atoms): 32 to 35 s each on 8 vCPUs (AMD EPYC).", "rev-vdW-DF2 single point of a molecule in our DFT code, with a search for lower electronic states, 2 runs (2 to 5 atoms): 18 to 20 s each on 8 vCPUs (AMD EPYC).", "RPBE single point of a molecule in our DFT code, with a search for lower electronic states, 2 runs (2 to 5 atoms): 9 to 10 s each on 8 vCPUs (AMD EPYC).", "HSE06-D3(BJ) single point of a molecule in our DFT code, with a search for lower electronic states (2 atoms): 19 s on 8 vCPUs (AMD EPYC).", "ωB97M-V single point of a molecule in our DFT code, with a search for lower electronic states (2 atoms): 66 s on 8 vCPUs (AMD EPYC).", "HSE06-D3(BJ) single point of a molecule in our DFT code, with a search for lower electronic states (57 atoms): 706 s on 16 vCPUs (Intel Xeon).", "a run of our DFT code that needed more memory (57 atoms): 175 s on 16 vCPUs (AMD EPYC).", "ωB97M-V single point of a molecule in our DFT code, with a search for lower electronic states (57 atoms): 44 s on one H100.", "HSE06-D3(BJ) single point in our DFT code, with a search for lower electronic states (145 atoms): 587 s on 16 vCPUs (Intel Xeon 6975P-C).", "ωB97M-V single point in our DFT code, with a search for lower electronic states (145 atoms): 1,337 s on 16 vCPUs (AMD EPYC).", "r²SCAN+rVV10 single point of the bulk crystal in our DFT code, with a search for lower electronic states (5 atoms): 7 s on 16 vCPUs (AMD EPYC).", "rev-vdW-DF2 single point of the bulk crystal in our DFT code, with a search for lower electronic states (5 atoms): 5 s on 16 vCPUs (AMD EPYC).", "RPBE single point of the bulk crystal in our DFT code, with a search for lower electronic states (5 atoms): 6 s on 16 vCPUs (AMD EPYC).", "HSE06-D3(BJ) single point of the bulk crystal in our DFT code, with a search for lower electronic states (5 atoms): 16 s on one H200.", "ωB97M-V single point of the bulk crystal in our DFT code, with a search for lower electronic states (5 atoms): 18 s on one H100."]}